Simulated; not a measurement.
{"formula": "C6H8BKN4", "space_group": "Cmc2_1", "property": "large polarons", "method": {"name": "r²SCAN+rVV10, by Fröhlich's model and Feynman's solution of it, from the band masses, the Born charges and the vibrations at Γ, with the response to a field in r²SCAN", "program": "dft", "known_error": "In our tests on six simple semiconductors and halides, the electrons' coupling lay within 20% of the value that follows from measurements in five (listed by Devreese, arXiv:cond-mat/0004497) and was half of it in CuCl (whose measured phonon we took from memory), and holes, edges of d or f bands and compounds of Pb, Bi or Po weren't tested."}, "notes": ["Masses are in electron masses, at the polar phonons' energy from each band edge, and α is the Fröhlich coupling. The model leaves out short-range forces, which can trap a carrier whatever its α.", "Here k is in the reciprocal vectors of the cell that is given.", "The remaining notes are on the crystal's structure and ground state.", "The gap in r²SCAN+rVV10 is typically 20 to 30% too narrow, by our tests."], "values": {"electron_frohlich_coupling": 2.97, "electron_polaron_binding_meV": 98, "electron_polaron_mass_m_e": 4.0, "hole_frohlich_coupling": null, "hole_polaron_binding_meV": null, "hole_polaron_mass_m_e": null, "mean_longitudinal_polar_phonon_meV": 31}, "structure": {"cell": {"a": 16.844, "b": 5.745, "c": 8.62}, "sites": [["K", "4a", 0, 0.0418, -0.0046], ["B", "4a", 0, 0.4872, 0.2285], ["C", "8b", 0.1271, 0.434, 0.8969], ["C", "8b", 0.161, 0.1023, 0.7881], ["C", "8b", 0.1828, 0.2571, 0.9065], ["N", "8b", 0.0759, 0.3821, 0.7812], ["N", "8b", 0.0966, 0.1778, 0.7126], ["H", "4a", 0, 0.2953, 0.2868], ["H", "4a", 0, 0.4811, 0.0885], ["H", "8b", 0.12, 0.4101, 0.4655], ["H", "8b", 0.189, 0.059, 0.2539], ["H", "8b", 0.2322, 0.2453, 0.9856]], "relaxed_in": "r²SCAN+rVV10", "starting_structure": "a measured one from the Crystallography Open Database"}, "ground_state": {"method": "r²SCAN+rVV10", "program": "dft", "energy_above_hull_meV_per_atom": 253, "magnetic_order": "none"}, "notes_on_the_results": {"notes": ["ε∞ is 2.57 and ε₀ is 3.34, and 1/ε∞ − 1/ε₀, as a mean over directions, is 0.0899. The longitudinal polar modes that screen most lie between 13 and 133 meV. One mean stands for them only roughly.", "Electrons, at the zone-boundary point k = (1, 0, 0): the conductivity mass is 2.0, and α uses ⟨√m⟩² = 2.1. Summed over the polar modes, α is 2.97, and with a mean phonon of 32 meV the length √(ħ/2mω) is 7.6 Å. The polaron is bound by 97.6 meV, and its mass is 4.0. With the band's anisotropy, the coupling is taken to add to the polaron's mass as α = 3.27 would in a round band. By direction and band, the masses run from about 1.2 to 4.0 or more, so one mass stands for them only roughly.", "Holes, at Γ: the conductivity mass is 9.1, and α uses ⟨√m⟩² = 9.7. Summed over the polar modes, α is 6.48, and with a mean phonon of 31 meV the length √(ħ/2mω) is 3.6 Å. The polaron is bound by 229 meV, and its mass is 100. The polaron's binding and mass are unsure, since so strongly coupled a carrier may well trap itself and hop, which a large polaron's model doesn't describe. None of these numbers for the holes counts as a value, since in r²SCAN+rVV10 another valley at a point near k = (1, 0.44, 0), or a flat stretch of the band, lies within 0.05 eV of their edge, and the model leaves that out.", "The remaining notes are on the crystal's structure and ground state.", "Its volume ends 5% smaller than in the measured structure from which it began. The calculation leaves out thermal and zero-point expansion."]}, "run_times": {"this_property": ["r²SCAN+rVV10 finite-difference Γ-point phonons with their ground state (40 atoms, 24 k-points): 3.4 min on 16 vCPUs (AMD EPYC).", "r²SCAN DFPT permittivity and Born charges with their ground state (40 atoms, 24 k-points, further k-points of its own for the field's response): 15 s on 16 vCPUs (AMD EPYC).", "r²SCAN+rVV10 single point with band energies, 4 runs (40 atoms, 24 k-points): from 8 s (bands at 7 k-points) to 18 s (bands at 56 k-points) on 16 vCPUs (AMD EPYC), summing to 51 s.", "Together these used 71 vCPU-minutes."]}}